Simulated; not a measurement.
{"series": "Ions by the loss of H from SiHₙ(vinyl), in the gas", "what_changes": "the number of H ligands, n", "about": "These values are gathered from the members' own records, and the series may have further members that aren't given here. A pair of members is compared in the methods that have both. The methods disagree on it if two put it in opposite orders, each by more than any stated margin, and it's otherwise too close to tell if one is within that margin. Signs are counted likewise. A percentage is null where the mean size is within the margin. Agreement between methods doesn't show that they're right.", "quantities": [{"quantity": "the threshold at 0 K of dissociative attachment, with the electron on what is lost, in eV", "methods_and_checks": ["A threshold is the least energy that an electron has to bring for the parts at rest, with no barrier or resonance calculated, and a negative one means that the step gives out energy. Single points in PySCF, in a triple-zeta basis with diffuse functions (quadruple zeta for CCSD(T)), on ωB97X-D3(BJ) structures, with a shared spin–orbit shift and, unless the value is vertical, zero-point energy. A member may never have been made. Each ion has the lowest form that any start reached. Other isomers weren't searched for, and may lie lower. Thresholds of attachment aren't checked against measurements."], "members": [{"member": "e⁻ + SiH(vinyl) → Si(vinyl) + H⁻", "ωB97M-V": 2.48, "PBE0-D3(BJ)": 2.45, "r²SCAN-D4": 2.33, "B2GP-PLYP-D3(BJ)": 2.66, "CCSD(T)": 2.51}, {"member": "e⁻ + SiH2(vinyl) → SiH(vinyl) + H⁻", "ωB97M-V": 1.94, "PBE0-D3(BJ)": 2.33, "r²SCAN-D4": 2.42, "B2GP-PLYP-D3(BJ)": 2.29, "CCSD(T)": 2.08}, {"member": "e⁻ + SiH3(vinyl) → SiH2(vinyl) + H⁻", "ωB97M-V": 3.09, "PBE0-D3(BJ)": 3.03, "r²SCAN-D4": 2.92, "B2GP-PLYP-D3(BJ)": 3.25, "CCSD(T)": 3.12}], "agreement": {"margin": 0.05, "all methods": {"on_each_member's_sign": {"agree": 3, "disagree": 0}, "on_each_pair's_order": {"agree": 2, "disagree": 1}}, "PBE0-D3(BJ) against ωB97M-V": {"on_each_member's_sign": {"agree": 3, "disagree": 0}, "on_each_pair's_order": {"agree": 3, "disagree": 0}, "mean_difference": 0.1, "mean_absolute_difference_as_percent_of_the_mean_size": 6.4, "mean_absolute_difference_in_changes_between_members_as_percent_of_their_mean_size": 39.1}, "r²SCAN-D4 against ωB97M-V": {"on_each_member's_sign": {"agree": 3, "disagree": 0}, "on_each_pair's_order": {"agree": 2, "disagree": 1}, "mean_difference": 0.0533, "mean_absolute_difference_as_percent_of_the_mean_size": 10.7, "mean_absolute_difference_in_changes_between_members_as_percent_of_their_mean_size": 56.5}, "B2GP-PLYP-D3(BJ) against ωB97M-V": {"on_each_member's_sign": {"agree": 3, "disagree": 0}, "on_each_pair's_order": {"agree": 3, "disagree": 0}, "mean_difference": 0.23, "mean_absolute_difference_as_percent_of_the_mean_size": 9.2, "mean_absolute_difference_in_changes_between_members_as_percent_of_their_mean_size": 16.5}, "CCSD(T) against ωB97M-V": {"on_each_member's_sign": {"agree": 3, "disagree": 0}, "on_each_pair's_order": {"agree": 3, "disagree": 0}, "mean_difference": 0.0667, "mean_absolute_difference_as_percent_of_the_mean_size": 2.7, "mean_absolute_difference_in_changes_between_members_as_percent_of_their_mean_size": 9.6}}}, {"quantity": "the threshold at 0 K of dissociative ionisation, in eV", "methods_and_checks": ["A threshold is the least energy that an electron has to bring for the parts at rest, with no barrier or resonance calculated, and a negative one means that the step gives out energy. Single points in PySCF, in a triple-zeta basis with diffuse functions (quadruple zeta for CCSD(T)), on ωB97X-D3(BJ) structures, with a shared spin–orbit shift and, unless the value is vertical, zero-point energy. A member may never have been made. Each ion has the lowest form that any start reached. Other isomers weren't searched for, and may lie lower. The check that follows covers only the members that are marked as within it. On 16 measured thresholds of dissociative ionisation (of halomethanes, three hydrides and three carbonyls), ωB97M-V is off by a mean of 0.25 eV (2.1%), which passes the limit of 3% that was set beforehand, as do its trends."], "members": [{"member": "e⁻ + SiH(vinyl) → Si(vinyl)⁺ + H + 2 e⁻", "ωB97M-V": 9.82, "PBE0-D3(BJ)": 9.9, "r²SCAN-D4": 9.97, "B2GP-PLYP-D3(BJ)": 9.9, "CCSD(T)": 10.04}, {"member": "e⁻ + SiH2(vinyl) → SiH(vinyl)⁺ + H + 2 e⁻", "ωB97M-V": 10.94, "PBE0-D3(BJ)": 10.98, "r²SCAN-D4": 11.08, "B2GP-PLYP-D3(BJ)": 10.89, "CCSD(T)": 11.1}, {"member": "e⁻ + SiH3(vinyl) → SiH2(vinyl)⁺ + H + 2 e⁻", "ωB97M-V": 10.88, "PBE0-D3(BJ)": 10.85, "r²SCAN-D4": 10.94, "B2GP-PLYP-D3(BJ)": 10.81, "CCSD(T)": 11.01}], "agreement": {"margin": 0.05, "all methods": {"on_each_member's_sign": {"agree": 3, "disagree": 0}, "on_each_pair's_order": {"agree": 3, "disagree": 0}}, "PBE0-D3(BJ) against ωB97M-V": {"on_each_member's_sign": {"agree": 3, "disagree": 0}, "on_each_pair's_order": {"agree": 3, "disagree": 0}, "mean_difference": 0.03, "mean_absolute_difference_as_percent_of_the_mean_size": 0.5, "mean_absolute_difference_in_changes_between_members_as_percent_of_their_mean_size": 9.8}, "r²SCAN-D4 against ωB97M-V": {"on_each_member's_sign": {"agree": 3, "disagree": 0}, "on_each_pair's_order": {"agree": 3, "disagree": 0}, "mean_difference": 0.117, "mean_absolute_difference_as_percent_of_the_mean_size": 1.1, "mean_absolute_difference_in_changes_between_members_as_percent_of_their_mean_size": 8.0}, "B2GP-PLYP-D3(BJ) against ωB97M-V": {"on_each_member's_sign": {"agree": 3, "disagree": 0}, "on_each_pair's_order": {"agree": 3, "disagree": 0}, "mean_difference": -0.0133, "mean_absolute_difference_as_percent_of_the_mean_size": 0.6, "mean_absolute_difference_in_changes_between_members_as_percent_of_their_mean_size": 13.4}, "CCSD(T) against ωB97M-V": {"on_each_member's_sign": {"agree": 3, "disagree": 0}, "on_each_pair's_order": {"agree": 3, "disagree": 0}, "mean_difference": 0.17, "mean_absolute_difference_as_percent_of_the_mean_size": 1.6, "mean_absolute_difference_in_changes_between_members_as_percent_of_their_mean_size": 8.0}}}, {"quantity": "the threshold at 0 K of dissociative attachment, with the electron on what remains, in eV", "methods_and_checks": ["A threshold is the least energy that an electron has to bring for the parts at rest, with no barrier or resonance calculated, and a negative one means that the step gives out energy. Single points in PySCF, in a triple-zeta basis with diffuse functions (quadruple zeta for CCSD(T)), on ωB97X-D3(BJ) structures, with a shared spin–orbit shift and, unless the value is vertical, zero-point energy. A member may never have been made. Each ion has the lowest form that any start reached. Other isomers weren't searched for, and may lie lower. Thresholds of attachment aren't checked against measurements."], "members": [{"member": "e⁻ + SiH(vinyl) → Si(vinyl)⁻ + H", "ωB97M-V": 2.27, "PBE0-D3(BJ)": 1.85, "r²SCAN-D4": 1.74, "B2GP-PLYP-D3(BJ)": 2.13, "CCSD(T)": 2.13}, {"member": "e⁻ + SiH2(vinyl) → SiH(vinyl)⁻ + H", "ωB97M-V": 1.81, "PBE0-D3(BJ)": 1.78, "r²SCAN-D4": 1.81, "B2GP-PLYP-D3(BJ)": 1.88, "CCSD(T)": 1.83}, {"member": "e⁻ + SiH3(vinyl) → SiH2(vinyl)⁻ + H", "ωB97M-V": 2.49, "PBE0-D3(BJ)": 2.38, "r²SCAN-D4": 2.4, "B2GP-PLYP-D3(BJ)": 2.54, "CCSD(T)": 2.52}], "agreement": {"margin": 0.05, "all methods": {"on_each_member's_sign": {"agree": 3, "disagree": 0}, "on_each_pair's_order": {"agree": 2, "disagree": 1}}, "PBE0-D3(BJ) against ωB97M-V": {"on_each_member's_sign": {"agree": 3, "disagree": 0}, "on_each_pair's_order": {"agree": 3, "disagree": 0}, "mean_difference": -0.187, "mean_absolute_difference_as_percent_of_the_mean_size": 8.5, "mean_absolute_difference_in_changes_between_members_as_percent_of_their_mean_size": 57.4}, "r²SCAN-D4 against ωB97M-V": {"on_each_member's_sign": {"agree": 3, "disagree": 0}, "on_each_pair's_order": {"agree": 2, "disagree": 1}, "mean_difference": -0.207, "mean_absolute_difference_as_percent_of_the_mean_size": 9.4, "mean_absolute_difference_in_changes_between_members_as_percent_of_their_mean_size": 77.9}, "B2GP-PLYP-D3(BJ) against ωB97M-V": {"on_each_member's_sign": {"agree": 3, "disagree": 0}, "on_each_pair's_order": {"agree": 3, "disagree": 0}, "mean_difference": -0.00667, "mean_absolute_difference_as_percent_of_the_mean_size": 4.0, "mean_absolute_difference_in_changes_between_members_as_percent_of_their_mean_size": 30.9}, "CCSD(T) against ωB97M-V": {"on_each_member's_sign": {"agree": 3, "disagree": 0}, "on_each_pair's_order": {"agree": 3, "disagree": 0}, "mean_difference": -0.03, "mean_absolute_difference_as_percent_of_the_mean_size": 2.9, "mean_absolute_difference_in_changes_between_members_as_percent_of_their_mean_size": 25.0}}}]}